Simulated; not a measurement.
{"formula": "MnN4H8Cl2", "space_group": "C2/m", "property": "relaxed structure and formation energy", "method": {"name": "r²SCAN+rVV10", "program": "dft", "known_error": "On molecular and organic crystals with hydrogen in our tests, none with a Hubbard U, it put 14 formation energies 0.1 eV per atom below their measured enthalpies, and made volumes 5% too small, on average. Its competing phases and elements may have used one too. Put on one zero, their energies agreed within 0.13 meV per atom in nine of ten, but about one magnetic run in fifty ended in another state."}, "notes": ["The hull is built from a list of measured and predicted phases of these elements, in the same method. Most of those were relaxed by a learned potential and then loosely by DFT, which in a few left the potential's cell as it was.", "In our tests the cohesive energies of 22 transition metals missed by 0.4 eV per atom on average, and a compound carries its elements' errors in proportion.", "The formation energy leaves out zero-point energy, which matters with so much hydrogen, and in our tests those of compounds rich in N–H bonds lay 0.06 to 0.19 eV per atom below their measured enthalpies.", "A label such as H1 counts that element's sites, in the structure's order.", "Our list of phases has no other structure of this formula, so none was compared.", "Its gap is called direct or indirect in the zone of the magnetic cell, which is twice as large as the crystal's primitive cell and folds its bands.", "Without a U, the gap in r²SCAN+rVV10 of a compound with moments on an open d shell can be several times too narrow.", "r²SCAN+rVV10 can choose the wrong magnetic order, or give one to a crystal that really has none."], "structure": {"cell": {"a": 8.927, "b": 7.96, "c": 4.25, "beta": 107.17}, "sites": [["Mn", "2a", 0, 0, 0], ["N", "8j", 0.0518, 0.1982, 0.3979], ["H", "8j", 0.0531, 0.3151, 0.2993], ["H", "8j", 0.1607, 0.1749, 0.5547], ["Cl", "4i", 0.2896, 0, 0.0265]], "relaxed_in": "r²SCAN+rVV10", "before_relaxation": {"source": "a measured one from the Crystallography Open Database", "space_group": "C2/m", "cell": {"a": 9.08, "b": 8.01, "c": 4.29, "beta": 105.5}, "sites": [["Mn", "2a", 0, 0, 0], ["N", "8j", 0.0483, 0.1994, 0.3887], ["H", "8j", 0.048, 0.319, 0.297], ["H", "8j", 0.159, 0.171, 0.52], ["Cl", "4i", 0.283, 0, 0]]}}, "values": {"formation_energy_eV_per_atom": -0.517, "energy_above_hull_meV_per_atom": 145, "cohesive_energy_eV_per_atom": 3.45, "band_gap_eV": 3.0, "gap_is_direct": true, "least_direct_gap_eV": 3.0, "density_g_per_cm3": 2.19, "volume_Å3_per_atom": 9.62, "magnetic_order": "antiferromagnetic", "kind_of_order_is_decided_in_this_method": true, "net_moment_μB_per_formula_unit": 0.0, "dimensions_of_bonding": 1, "is_polar": false, "nearest_neighbours_Å": {"N–H": 1.02, "Mn–N": 2.26, "H–Cl": 2.43}, "neighbours": {"Mn": "4 N at 2.26 Å and 2 Cl at 2.55 Å [MnN₄Cl₂ octahedron]", "N": "2 H at 1.02 Å (108° apart), 1 N at 1.44 Å and 1 Mn at 2.26 Å (N–N–Mn 115°)", "H1": "1 N at 1.02 Å, facing 1 Cl at 2.68 Å (N–H···Cl 141°)", "H2": "1 N at 1.02 Å, facing 1 Cl at 2.43 Å (N–H···Cl 140°)", "Cl": "2 H at 2.43 Å (bonded to other atoms) and 1 Mn at 2.55 Å"}, "lowest_mixture_of_other_formulas": [{"formula": "Mn(NH3)2Cl2", "space_group": "C2/m", "share_of_atoms": 0.733, "formation_energy_eV_per_atom": -0.808, "structure_is_from": "the Materials Project"}, {"formula": "NH3", "space_group": "P2_13", "share_of_atoms": 0.178, "formation_energy_eV_per_atom": -0.365, "structure_is_from": "the Materials Project"}, {"formula": "N2", "space_group": "P4_2/mnm", "share_of_atoms": 0.089, "formation_energy_eV_per_atom": -0.047, "structure_is_from": "the Materials Project"}], "energy_above_that_mixture_meV_per_atom": 145}, "measured": ["Measured at an unlisted temperature: a = 9.080 Å, b = 8.010 Å, c = 4.290 Å and β = 105.50° (Ferrari et al., Zeitschrift für Kristallographie 119, 284, 1963; COD 8104211). The relaxed volume is 4.0% smaller. In the measured cell, the relaxed fractional coordinates put every atom within 0.15 Å of its measured place.", "Measured: volume 10.02 Å³/atom (diffraction)."], "notes_on_the_results": {"notes": ["DFT reaches this structure both by itself and after a learned potential has taken the relaxation's first steps. No distortion of lower symmetry was looked for, except any that an order of spins or orbitals brings, so the crystal may be unstable against one.", "The strongest bonds, judged by their lengths, form chains, and the shortest contact between those is H–H at 2.15 Å. Between atoms other than H it is N–Cl at 3.40 Å.", "The formation energy is relative to antiferromagnetic δ-Mn (lower in r²SCAN+rVV10 than its usual form), N₂ molecules, H₂ molecules and Cl₂ molecules."]}, "run_times": {"relaxation_and_ground_state": ["r²SCAN+rVV10 single point, 6 runs (15 atoms, spin-polarised): from 8 s (72 k-points, light settings) to 10 s (75 k-points) on 4 vCPUs (AMD EPYC), summing to 53 s.", "r²SCAN+rVV10 single point, 6 runs (spin-polarised, light settings): from 5 s (30 atoms, 36 k-points) to 10 s (30 atoms, 48 k-points) on 16 vCPUs (AMD EPYC), summing to 44 s.", "r²SCAN+rVV10 relaxation, 7 runs (spin-polarised): from 6 s (15 atoms, 75 k-points, 2 steps) to 29 s (30 atoms, 160 k-points, 2 steps) on 16 vCPUs (AMD EPYC), summing to 1.9 min.", "r²SCAN+rVV10 single point with band energies, 3 runs (30 atoms, 160 k-points, spin-polarised): from 22 s (bands at 15 k-points) to 47 s (bands at 150 k-points) on 16 vCPUs (AMD EPYC), summing to 92 s.", "Together these used 70 vCPU-minutes."]}}